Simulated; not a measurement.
{"material": "CoAl(110) on TaN(10−11) (ε-TaN structure)", "family": "metal films on conducting carbides and nitrides", "design": {"metal": "CoAl(110)", "substrate": "epsilon-TaN(10-11)"}, "interface": "CoAl(110) on TaN(10−11) (ε-TaN structure)", "metal_structure": "caesium chloride", "model": "A clean film on a clean face, at 0 K. It is strained to a common cell with at least six of its atoms to a layer, and never to a smaller one or a multiple of that, even where the two lattices match, so it usually meets the face at many different sites. The work of adhesion is the work to part them, or twice the metal's surface energy if that is less. The contact angle follows from it by the Young–Dupré equation.", "method": "r²SCAN+rVV10 with PAW at 450 eV, in the DFT code. The learned potential PET-MAD searched for the face's reconstruction and the film's placing, and DFT relaxed the lowest that it found, with the ceramic's lower half held and the film's outer layers rigid. There is no dipole correction. Each material's crystal and surface energy, and an insulator's band edges, were calculated once beforehand, and aren't among this design's timed runs.", "check_against_measurements": {"summary": "The work of adhesion was compared with published wetting, mostly read at second hand (Samsonov 1980, Xiao 1996, Nicholas 1998, Frage 2002, and others). Nearly all is of liquid drops, whose works were divided by 0.78, the median ratio of the liquids' measured tensions to the calculated surface energies. Only six pairs on these crystals were scored, too few for a verdict. Changes between Ag, Cu, Co and Ni on TiN were 0.89 J/m² off, against 1.68 for predicting none. The one change of substrate was 2.7 J/m² off, against a single doubtful angle for Co on ZrN, so the least change is supported only for a change of metal. On TiN and TiC, Ag, Cu, Co and Sn came out 0.5 to 1.2 J/m² too high. Pairs that reacted in the laboratory or were disputed were left out, though some are allowed here, such as Co on TiC. The angle was not scored, and the height is unchecked. Those six are all on the rock salt structure. Two that were found later, Cu on Mo₂C and Ag on Ti₂SnC, were missed by 0.1 and 0.2 J/m². The second was calculated to wet fully, so its value is just twice silver's surface energy. The other structures are unchecked, as are films of Sb, Bi and compounds.", "properties": {"work of adhesion": {"bar": "missed, with an error in a change of 1.30 J/m² where at most 0.45 was allowed, on 4 independent changes where 8 were needed", "least_change_taken_as_resolved": "1.5 J/m²"}}}, "known_limit": "The work to part is the strained film's, while the metal's surface energy is the unstrained one. The contact angle, the cap on the work of adhesion and any interface energy therefore mix the two, and may be biased where the strain changes the film's area by over 5%, as it does in this cell. The size of that bias wasn't calculated.", "warnings": ["The film is perfectly ordered, and none of its elements is let gather at a face. Its contact angle is only formal."], "work_of_adhesion_J_per_m2": 3.12, "work_to_part_J_per_m2": 3.12, "work_to_part_before_sides_relax_J_per_m2": 3.91, "work_to_part_by_PET_MAD_J_per_m2": 2.58, "given_back_as_sides_relax_J_per_m2": {"film": 0.43, "ceramic": 0.37}, "contact_angle_degrees": 80, "metal_surface_energy_J_per_m2": 2.67, "ceramic_surface_energy_mean_of_both_faces_J_per_m2": 2.94, "first_layer_above_highest_ceramic_atom_angstrom": 1.55, "first_layer_to_nearest_ceramic_atom": {"Al–N": {"least_angstrom": 2.08, "mean_angstrom": 2.54, "film_atoms": 8, "film_atoms_near_the_least": 3, "near_means_within_angstrom": 0.35}, "Al–Ta": {"least_angstrom": 2.56, "mean_angstrom": 2.81, "film_atoms": 8, "film_atoms_near_the_least": 6, "near_means_within_angstrom": 0.35}, "Co–N": {"least_angstrom": 1.85, "mean_angstrom": 2.68, "film_atoms": 8, "film_atoms_near_the_least": 3, "near_means_within_angstrom": 0.35}, "Co–Ta": {"least_angstrom": 2.48, "mean_angstrom": 2.75, "film_atoms": 8, "film_atoms_near_the_least": 5, "near_means_within_angstrom": 0.35}}, "in_the_top_angstrom_of_a_cell_of_the_bare_face": "2 N and 2 Ta", "area_angstrom2": 83.3, "film_principal_strains": [-0.0234, -0.0506], "angle_as_laid_between_film_shortest_in_plane_bond_and_face_shortest_repeat_degrees": 34.5, "k_mesh": [3, 3, 1], "crystals": ["TaN is indexed in P-62m, with a = 5.189 Å, c = 2.904 Å, as DFT relaxed it. It started from the Crystallography Open Database's entry 2106407, which PET-MAD relaxed first.", "CoAl is indexed in Pm-3m, with a = 2.818 Å, as DFT relaxed it. It started from the Materials Project's entry mp-284, which PET-MAD relaxed first."], "structure_relaxed_by_PET_MAD": {"cell_angstrom": [[-8.21, 4.669, 0.0], [-1.418, -9.338, 0.0], [0.0, 0.0, 27.855]], "elements": ["N", "N", "N", "Ta", "Ta", "Ta", "Ta", "Ta", "Ta", "N", "N", "N", "Ta", "Ta", "Ta", "N", "N", "N", "N", "N", "N", "Ta", "Ta", "Ta", "Ta", "Ta", "Ta", "N", "N", "N", "Ta", "Ta", "Ta", "N", "N", "N", "N", "N", "N", "Ta", "Ta", "Ta", "Ta", "Ta", "Ta", "N", "N", "N", "Ta", "Ta", "Ta", "N", "N", "N", "N", "N", "N", "Ta", "Ta", "Ta", "Ta", "Ta", "Ta", "N", "N", "N", "Ta", "Ta", "Ta", "N", "N", "N", "Al", "Al", "Al", "Al", "Al", "Al", "Al", "Al", "Co", "Co", "Co", "Co", "Co", "Co", "Co", "Co", "Al", "Al", "Al", "Al", "Al", "Al", "Al", "Al", "Co", "Co", "Co", "Co", "Co", "Co", "Co", "Co", "Al", "Al", "Al", "Al", "Al", "Al", "Al", "Al", "Co", "Co", "Co", "Co", "Co", "Co", "Co", "Co", "Al", "Al", "Al", "Al", "Al", "Al", "Al", "Al", "Co", "Co", "Co", "Co", "Co", "Co", "Co", "Co"], "positions_angstrom": [[-1.563, -7.619, 5.5], [-6.091, 1.719, 5.5], [-3.827, -2.95, 5.5], [-5.712, -2.812, 6.058], [-3.448, -7.481, 6.058], [-7.976, 1.857, 6.058], [-8.869, -1.421, 6.386], [-6.605, -6.09, 6.386], [-2.923, -1.421, 6.386], [-7.35, -4.224, 6.328], [-3.667, 0.445, 6.328], [-1.403, -4.224, 6.328], [-9.414, -4.6, 6.712], [-5.731, 0.069, 6.712], [-3.467, -4.6, 6.712], [-7.045, -1.648, 7.314], [-4.781, -6.317, 7.314], [-1.099, -1.648, 7.314], [-5.132, -3.621, 7.854], [-2.868, -8.29, 7.854], [-7.396, 1.048, 7.854], [-7.23, -3.505, 8.384], [-3.547, 1.164, 8.384], [-1.283, -3.505, 8.384], [-1.988, -6.717, 8.793], [-6.516, 2.621, 8.793], [-4.252, -2.048, 8.793], [-2.885, -4.896, 8.791], [-8.832, -4.896, 8.791], [-5.149, -0.227, 8.791], [-7.224, -0.623, 9.193], [-4.96, -5.292, 9.193], [-1.278, -0.623, 9.193], [-8.424, -2.334, 9.752], [-4.741, 2.336, 9.752], [-2.477, -2.334, 9.752], [-6.562, -4.297, 10.291], [-2.877, 0.384, 10.291], [-8.8, 0.377, 10.298], [-8.663, -4.186, 10.866], [-4.967, 0.475, 10.878], [-2.677, -4.191, 10.831], [-5.657, -2.763, 11.251], [-3.408, -7.422, 11.273], [-7.943, 1.93, 11.278], [-6.53, -0.951, 11.277], [-4.29, -5.61, 11.211], [-0.612, -0.914, 11.274], [-8.613, -1.323, 11.655], [-6.41, -5.973, 11.638], [-2.707, -1.282, 11.63], [-1.644, -7.674, 12.229], [-6.178, 1.636, 12.218], [-3.878, -3.019, 12.163], [-1.965, -4.934, 12.723], [-8.005, -4.932, 12.772], [-4.285, -0.275, 12.836], [-6.414, -0.248, 13.39], [-4.103, -4.926, 13.214], [-0.506, -0.192, 13.388], [-7.004, -3.475, 13.82], [-3.436, 1.345, 13.809], [-1.15, -3.355, 13.787], [-7.925, -1.71, 13.626], [-5.764, -6.21, 13.631], [-2.032, -1.568, 13.562], [-1.863, -6.55, 14.064], [-6.454, 2.706, 14.053], [-4.016, -2.063, 14.079], [-5.099, -3.786, 14.542], [-3.03, -8.181, 14.717], [-7.534, 0.981, 14.612], [-13.182, 3.756, 16.314], [-9.038, 1.325, 16.466], [-7.418, -2.096, 16.277], [-13.867, -0.967, 15.681], [-11.428, 0.199, 16.115], [-9.733, -3.411, 16.318], [-7.984, -6.801, 16.604], [-12.132, -4.576, 16.227], [-7.004, 0.209, 16.273], [-11.106, 2.494, 16.375], [-9.45, -1.01, 16.345], [-7.67, -4.486, 16.21], [-13.556, 1.422, 16.294], [-11.824, -2.158, 16.166], [-10.01, -5.742, 16.289], [-14.204, -3.295, 16.236], [-5.765, 0.743, 18.344], [-9.875, 3.089, 18.341], [-8.191, -0.42, 18.341], [-6.503, -3.924, 18.292], [-12.305, 1.904, 18.331], [-10.626, -1.586, 18.313], [-8.895, -5.072, 18.338], [-13.005, -2.752, 18.264], [-6.143, -1.582, 18.331], [-10.263, 0.74, 18.383], [-8.554, -2.746, 18.358], [-6.809, -6.237, 18.429], [-12.67, -0.429, 18.242], [-10.961, -3.923, 18.328], [-7.835, 1.91, 18.431], [-11.931, 4.25, 18.35], [-13.144, 3.664, 20.362], [-9.039, 1.329, 20.362], [-7.341, -2.172, 20.362], [-13.854, -1.005, 20.362], [-11.446, 0.162, 20.362], [-9.748, -3.34, 20.362], [-8.05, -6.841, 20.362], [-12.156, -4.507, 20.362], [-6.986, 0.162, 20.362], [-11.092, 2.497, 20.362], [-9.394, -1.005, 20.362], [-7.696, -4.507, 20.362], [-13.499, 1.329, 20.362], [-11.801, -2.172, 20.362], [-10.103, -5.674, 20.362], [-14.208, -3.34, 20.362], [-5.783, 0.746, 22.355], [-9.888, 3.08, 22.355], [-8.19, -0.421, 22.355], [-6.492, -3.923, 22.355], [-12.295, 1.913, 22.355], [-10.597, -1.589, 22.355], [-8.899, -5.09, 22.355], [-13.005, -2.756, 22.355], [-6.138, -1.589, 22.355], [-10.243, 0.746, 22.355], [-8.545, -2.756, 22.355], [-6.847, -6.258, 22.355], [-12.65, -0.422, 22.355], [-10.952, -3.923, 22.355], [-7.836, 1.913, 22.355], [-11.941, 4.248, 22.355]]}, "structure_relaxed_by_DFT": {"cell_angstrom": [[-8.21, 4.669, 0.0], [-1.418, -9.338, 0.0], [0.0, 0.0, 27.855]], "elements": ["N", "N", "N", "Ta", "Ta", "Ta", "Ta", "Ta", "Ta", "N", "N", "N", "Ta", "Ta", "Ta", "N", "N", "N", "N", "N", "N", "Ta", "Ta", "Ta", "Ta", "Ta", "Ta", "N", "N", "N", "Ta", "Ta", "Ta", "N", "N", "N", "N", "N", "N", "Ta", "Ta", "Ta", "Ta", "Ta", "Ta", "N", "N", "N", "Ta", "Ta", "Ta", "N", "N", "N", "N", "N", "N", "Ta", "Ta", "Ta", "Ta", "Ta", "Ta", "N", "N", "N", "Ta", "Ta", "Ta", "N", "N", "N", "Al", "Al", "Al", "Al", "Al", "Al", "Al", "Al", "Co", "Co", "Co", "Co", "Co", "Co", "Co", "Co", "Al", "Al", "Al", "Al", "Al", "Al", "Al", "Al", "Co", "Co", "Co", "Co", "Co", "Co", "Co", "Co", "Al", "Al", "Al", "Al", "Al", "Al", "Al", "Al", "Co", "Co", "Co", "Co", "Co", "Co", "Co", "Co", "Al", "Al", "Al", "Al", "Al", "Al", "Al", "Al", "Co", "Co", "Co", "Co", "Co", "Co", "Co", "Co"], "positions_angstrom": [[-1.563, -7.619, 5.5], [-6.091, 1.719, 5.5], [-3.827, -2.95, 5.5], [-5.712, -2.812, 6.058], [-3.448, -7.481, 6.058], [-7.976, 1.857, 6.058], [-8.869, -1.421, 6.386], [-6.605, -6.09, 6.386], [-2.923, -1.421, 6.386], [-7.35, -4.224, 6.328], [-3.667, 0.445, 6.328], [-1.403, -4.224, 6.328], [-9.414, -4.6, 6.712], [-5.731, 0.069, 6.712], [-3.467, -4.6, 6.712], [-7.045, -1.648, 7.314], [-4.781, -6.317, 7.314], [-1.099, -1.648, 7.314], [-5.132, -3.621, 7.854], [-2.868, -8.29, 7.854], [-7.396, 1.048, 7.854], [-7.23, -3.505, 8.384], [-3.547, 1.164, 8.384], [-1.283, -3.505, 8.384], [-1.988, -6.717, 8.793], [-6.516, 2.621, 8.793], [-4.252, -2.048, 8.793], [-2.885, -4.896, 8.791], [-8.832, -4.896, 8.791], [-5.149, -0.227, 8.791], [-7.224, -0.623, 9.193], [-4.96, -5.292, 9.193], [-1.278, -0.623, 9.193], [-8.424, -2.334, 9.752], [-4.741, 2.336, 9.752], [-2.477, -2.334, 9.752], [-6.561, -4.303, 10.277], [-2.875, 0.377, 10.281], [-8.804, 0.368, 10.285], [-8.66, -4.186, 10.847], [-4.965, 0.477, 10.863], [-2.672, -4.194, 10.821], [-5.656, -2.754, 11.226], [-3.404, -7.416, 11.251], [-7.934, 1.928, 11.255], [-6.546, -0.934, 11.247], [-4.295, -5.593, 11.195], [-0.62, -0.91, 11.249], [-8.623, -1.325, 11.647], [-6.41, -5.971, 11.634], [-2.702, -1.287, 11.619], [-1.632, -7.686, 12.208], [-6.165, 1.627, 12.202], [-3.864, -3.024, 12.133], [-1.986, -4.943, 12.71], [-8.009, -4.95, 12.73], [-4.288, -0.28, 12.796], [-6.423, -0.254, 13.355], [-4.125, -4.914, 13.206], [-0.498, -0.2, 13.357], [-7.011, -3.466, 13.741], [-3.439, 1.363, 13.762], [-1.143, -3.353, 13.746], [-7.932, -1.679, 13.606], [-5.765, -6.196, 13.61], [-2.025, -1.563, 13.528], [-1.859, -6.552, 14.061], [-6.449, 2.702, 14.038], [-4.011, -2.045, 14.075], [-5.133, -3.731, 14.454], [-3.027, -8.19, 14.682], [-7.51, 0.976, 14.562], [-13.233, 3.705, 16.329], [-9.083, 1.282, 16.443], [-7.464, -2.136, 16.242], [-13.919, -1.03, 15.786], [-11.452, 0.174, 16.106], [-9.781, -3.445, 16.299], [-8.044, -6.865, 16.584], [-12.168, -4.604, 16.198], [-7.034, 0.169, 16.248], [-11.148, 2.468, 16.342], [-9.481, -1.048, 16.322], [-7.738, -4.538, 16.13], [-13.607, 1.392, 16.226], [-11.853, -2.17, 16.113], [-10.046, -5.791, 16.223], [-14.246, -3.356, 16.18], [-5.806, 0.708, 18.321], [-9.915, 3.053, 18.309], [-8.236, -0.455, 18.316], [-6.547, -3.958, 18.243], [-12.348, 1.87, 18.298], [-10.666, -1.618, 18.285], [-8.94, -5.114, 18.303], [-13.044, -2.789, 18.219], [-6.193, -1.623, 18.31], [-10.307, 0.705, 18.356], [-8.598, -2.788, 18.316], [-6.84, -6.269, 18.372], [-12.713, -0.466, 18.198], [-11.005, -3.955, 18.285], [-7.876, 1.874, 18.401], [-11.969, 4.219, 18.317], [-13.185, 3.63, 20.34], [-9.079, 1.295, 20.34], [-7.381, -2.206, 20.34], [-13.894, -1.039, 20.34], [-11.487, 0.128, 20.34], [-9.789, -3.374, 20.34], [-8.091, -6.875, 20.34], [-12.196, -4.541, 20.34], [-7.027, 0.128, 20.34], [-11.132, 2.463, 20.34], [-9.434, -1.039, 20.34], [-7.736, -4.541, 20.34], [-13.539, 1.295, 20.34], [-11.841, -2.206, 20.34], [-10.143, -5.708, 20.34], [-14.248, -3.374, 20.34], [-5.823, 0.712, 22.333], [-9.928, 3.046, 22.333], [-8.23, -0.455, 22.333], [-6.532, -3.957, 22.333], [-12.336, 1.879, 22.333], [-10.638, -1.623, 22.333], [-8.94, -5.124, 22.333], [-13.045, -2.79, 22.333], [-6.178, -1.623, 22.333], [-10.283, 0.712, 22.333], [-8.585, -2.79, 22.333], [-6.887, -6.292, 22.333], [-12.69, -0.456, 22.333], [-10.992, -3.957, 22.333], [-7.876, 1.879, 22.333], [-11.981, 4.214, 22.333]]}, "run_times": ["search of a film's placings with PET-MAD (136 atoms): 99 s on 16 vCPUs (AMD EPYC).", "r²SCAN+rVV10 relaxation of a slab, 5 runs (64 to 136 atoms): 42 to 606 s each on 16 vCPUs (AMD EPYC, Intel Xeon)."]}